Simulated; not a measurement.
{"guest": "N", "face": "Rh(211)", "about": "N on the face and between the atoms under it. That bears on whether it gathers at the face of a growing film of Rh, or is buried in it. The face was cut from the crystal with a = 3.81 Å. It has (111) terraces three atoms wide, between (100) steps. In r²SCAN+rVV10 a thinner clean slab has a lower magnetic state, which isn't used.", "coverage": "7 N atoms in the cell, or 9.9 on each nm². One goes under the face while the others stay on their sites.", "method": "Plane-wave PAW DFT in VASP 6.6.1, with its usual datasets at 450 eV. rev-vdW-DF2 made the structures, from the proposals of the learned potential PET-MAD. RPBE, BEEF-vdW and r²SCAN+rVV10 are single points on those, with all lengths scaled to each one's own lattice. The face is an ideal one, in a small cell with no other defect, and energies are electronic unless they say otherwise. The slab is Rh56, 10.0 Å thick with its lowest 16 atoms held, in a cell of 0.71 nm² by 23.6 Å. Its k-mesh is 3×3 for structures and 4×4 shifted for energies, which are extrapolated from a Gaussian smearing of 0.2 eV, and have a dipole correction. The slab's runs have no spin, and each state was tested for a magnet from one start in rev-vdW-DF2. Against rev-vdW-DF2's, lengths are +1.2% in RPBE, +1.2% in BEEF-vdW, -0.3% in r²SCAN+rVV10. A depth is measured from the surface that a ball of radius 4 Å traces as it rolls over the film's nuclei. An atom is on the face where that is negative, shallow down to 2.15 Å, and deep from there to 4.3 Å.", "search": "PET-MAD relaxed 64 layers on the lone atom's sites, and DFT 3 of them. The layer is the lowest whose atoms all stay apart and on the face. It was then lowered by 1 move of a single atom to a better site on the face. The atom that goes under is PET-MAD's most weakly bound, among those whose removal moves no other by over 0.9 Å, if there are any. PET-MAD relaxed 480 starts of that atom, on the face and under it, and found 100 minima that leave the other atoms on their sites. DFT relaxed the lowest few of each zone, and also started in up to three shallow holes where PET-MAD has no minimum. A zone's state is the lowest that ended there. Any structure in which whole planes of the film had slid was set aside, even if lower, since these values are for the unfaulted film. PET-MAD then tried 96 bands between near minima, and 48 pushes of the atom. A top is the highest saddle that DFT converged on the lowest route that was found between two states, and was followed down on both sides. A route may begin at any site on the face whose depth is less than −0.8 Å, since moves along the face are taken to be easier. A lower state or route may exist, and a hop this near the face needn't have the bulk's barrier. Last, as a test, each buried state with a film atom over 0.6 Å off its clean site was shaken at random, by about 0.08 Å an atom, and relaxed again. One such shake can miss an unstable state.", "known_errors": ["Our check against measurements, mostly quoted ones, had only lone atoms in pure metals, with no halogen and only two on a lattice site. It added the interstitials' zero-point energies. For the deepest H's energy against the enthalpy of solution in the bulk, in 14 cases (H), rev-vdW-DF2 was off by a mean 0.11 eV (24% of their mean size), and by 21% in the changes between them, which met our mark. The first figure is 42% in RPBE, 52% in BEEF-vdW and 23% in r²SCAN+rVV10. For the face's state against the deepest, beside the enthalpy of segregation, in 15 cases (C, S, Si and H), rev-vdW-DF2 was off by a mean 0.29 eV (23% of their mean size), and by 56% in the changes between them, which missed our mark. The first figure is 25% in RPBE, 25% in BEEF-vdW and 30% in r²SCAN+rVV10. Those on a lattice site were off by 0.70 eV (50%) and 0.75 eV (79%), against measurements that we had marked beforehand as weak.", "For the barriers against measured ones, most of which are of diffusion in the bulk and were set beside the inner hop's, in 15 cases (C, H, N and O), rev-vdW-DF2 was off by a mean 0.24 eV (18% of their mean size), and by 34% in the changes between them, which missed our mark. The first figure is 17% in RPBE, 19% in BEEF-vdW and 19% in r²SCAN+rVV10.", "In random samples, the differences between a case's states and tops moved by a mean 0.01 eV (1% of their mean size) and at most 0.10 eV, in 174 cases, with two more k-points each way in rev-vdW-DF2. Lone atoms' formation energies then moved by a mean 0.01 eV (1% of their mean size) and at most 0.14 eV, in 171 cases. The Bader charges' grid wasn't tested.", "Our DFT code, a second code with its own datasets, differed on the energies between states and tops by a mean 0.02 eV (1% of their mean size) and at most 0.14 eV, in 122 cases, and in r²SCAN+rVV10 by a mean 0.02 eV (1% of their mean size) and at most 0.15 eV, in 122 cases. It didn't repeat the formation energies.", "On lattice sites, a larger slab moved those differences in rev-vdW-DF2 by a mean 0.11 eV (13% of their mean size) and at most 0.53 eV, in 18 cases, and the formation energies by a mean 0.09 eV (5% of their mean size) and at most 0.59 eV, in 20 cases.", "Between the atoms, a larger slab moved those differences in rev-vdW-DF2 by a mean 0.08 eV (4% of their mean size) and at most 0.37 eV, in 9 cases, and the formation energies by a mean 0.05 eV (4% of their mean size) and at most 0.20 eV, in 9 cases.", "With three times the starts, on the same potential, 1 of 119 states and 1 of 15 tops were new or over 0.05 eV lower."], "states": {"on the face": {"mean_formation_energy_eV": {"from": "NH3 less 3/2 H2, in the gas", "rev-vdW-DF2": 0.85, "RPBE": 1.24, "BEEF-vdW": 1.06, "r²SCAN+rVV10": 0.94, "range": "0.39 eV, 38% of their mean size", "signs": "agree"}, "in_rev-vdW-DF2": {"depth_Å": -0.04, "height_over_the_clean_face's_outermost_atoms_Å": -0.25, "nearest_neighbours_Å": {"Rh": [1.92, 1.94, 1.97, 1.97]}, "nearest_other_guest_Å": 2.71, "bader_charge_e": -0.71, "largest_move_of_a_film_atom_Å": 1.08, "strain_energy_of_the_film_without_its_guests_on_the_structures_mesh_eV": 4.15, "wavenumbers_cm-1": "458 522 654", "it_and_its_neighbours_Å": "N 0.00 0.00 -0.25; Rh -0.04 -1.65 0.73; Rh -1.53 1.13 -0.63; Rh 1.71 0.55 0.56; Rh 0.15 -0.30 -2.19; N -3.87 -3.71 0.99; N 1.15 2.31 0.88; N -1.92 -1.52 0.90; N 1.93 -1.98 0.01; N 3.72 0.31 0.04; N -1.65 2.84 0.13"}}, "shallow": {"energy_over_that_on_the_face_eV": {"rev-vdW-DF2": 0.09, "RPBE": 0.14, "BEEF-vdW": 0.12, "r²SCAN+rVV10": 0.1, "range": "0.05 eV, 44% of their mean size", "signs": "agree"}, "in_rev-vdW-DF2": {"depth_Å": 1.53, "height_over_the_clean_face's_outermost_atoms_Å": -1.62, "nearest_neighbours_Å": {"Rh": [1.93, 1.94, 1.94, 1.95]}, "nearest_other_guest_Å": 2.75, "bader_charge_e": -0.7, "largest_move_of_a_film_atom_Å": 0.97, "strain_energy_of_the_film_without_its_guests_on_the_structures_mesh_eV": 3.77, "wavenumbers_cm-1": "504 515 660", "it_and_its_neighbours_Å": "N 0.00 0.00 -1.62; Rh -1.17 -0.82 -2.92; Rh 0.58 1.35 -2.90; Rh 1.45 -1.18 -2.17; Rh -0.66 0.46 0.15; N 0.58 -0.74 0.96; N -1.01 -2.80 1.04; N 2.50 1.61 1.02; N -2.36 1.82 0.19; N -0.03 3.81 0.02; N -3.70 -2.24 0.11"}}, "deep": {"energy_over_that_on_the_face_eV": {"rev-vdW-DF2": 0.64, "RPBE": 0.45, "BEEF-vdW": 0.47, "r²SCAN+rVV10": 0.61, "range": "0.19 eV, 35% of their mean size", "signs": "agree"}, "in_rev-vdW-DF2": {"depth_Å": 2.8, "height_over_the_clean_face's_outermost_atoms_Å": -2.93, "nearest_neighbours_Å": {"Rh": [1.87, 1.87, 1.88, 1.89]}, "nearest_other_guest_Å": 4.25, "bader_charge_e": -0.72, "largest_move_of_a_film_atom_Å": 0.78, "strain_energy_of_the_film_without_its_guests_on_the_structures_mesh_eV": 4.47, "wavenumbers_cm-1": "599 602 694", "it_and_its_neighbours_Å": "N 0.00 0.00 -2.93; Rh 0.47 -0.34 -4.71; Rh -1.43 1.21 -2.80; Rh -0.58 -1.43 -1.87; Rh 1.39 0.86 -1.98; N -1.13 -0.88 1.07; N -2.78 -2.82 1.04; N 0.87 1.57 1.01; N -3.87 1.22 0.14; N -1.86 3.63 0.14; N 3.02 -2.47 0.08"}}}, "barriers": {"rates": "By transition-state theory for one atom, at kT/h over the highest in free energy of the top and the two states, with no tunnelling or count of equivalent paths. Only that atom vibrates, harmonically and as in rev-vdW-DF2, with modes under 50 cm⁻¹ raised to that. At a top it has the two modes across its own motion.", "°C": [200, 300, 400], "from the face to the shallow state": {"route": "PET-MAD's route has 6 saddles, of which DFT tried the highest 4. DFT tried the tops of 2 routes.", "inward": {"barrier_eV": {"rev-vdW-DF2": 0.83, "RPBE": 0.85, "BEEF-vdW": 0.83, "r²SCAN+rVV10": 0.9, "range": "0.07 eV, 8% of their mean size"}, "rev-vdW-DF2_zero_point_change_to_the_top_eV": -0.03, "rev-vdW-DF2_prefactor_at_300_°C_per_s": "8.5e+12", "log10_rate_constant_per_s": {"rev-vdW-DF2": [4.4, 5.9, 7.0], "RPBE": [4.2, 5.8, 6.9], "BEEF-vdW": [4.4, 5.9, 7.0], "r²SCAN+rVV10": [3.6, 5.3, 6.5], "range": [0.8, 0.6, 0.5]}}, "outward": {"barrier_eV": {"rev-vdW-DF2": 0.75, "RPBE": 0.71, "BEEF-vdW": 0.71, "r²SCAN+rVV10": 0.81, "range": "0.10 eV, 13% of their mean size"}, "rev-vdW-DF2_zero_point_change_to_the_top_eV": -0.03, "rev-vdW-DF2_prefactor_at_300_°C_per_s": "8.9e+12", "log10_rate_constant_per_s": {"rev-vdW-DF2": [5.3, 6.7, 7.6], "RPBE": [5.7, 7.0, 7.9], "BEEF-vdW": [5.7, 7.0, 7.9], "r²SCAN+rVV10": [4.7, 6.2, 7.2], "range": [1.0, 0.8, 0.7]}}, "top_in_rev-vdW-DF2": {"depth_Å": 1.22, "height_over_the_clean_face's_outermost_atoms_Å": -1.34, "nearest_neighbours_Å": {"Rh": [1.93, 1.93, 1.94, 2.27]}, "nearest_other_guest_Å": 2.71, "bader_charge_e": -0.74, "largest_move_of_a_film_atom_Å": 1.44, "strain_energy_of_the_film_without_its_guests_on_the_structures_mesh_eV": 4.22, "wavenumbers_cm-1": "490 637", "it_and_its_neighbours_Å": "N 0.00 0.00 -1.34; Rh 0.03 0.64 0.48; Rh -1.84 0.56 -1.49; Rh -0.14 -0.95 -3.02; Rh -0.89 -1.87 -0.42; N 1.48 -0.61 0.85; N -0.05 -2.83 1.06; N 3.45 1.58 0.97; N -1.55 1.95 0.80; N 0.88 3.74 0.00; N -2.72 -2.29 0.09"}, "minima_on_its_two_sides_in_rev-vdW-DF2": {"outer": {"is": "shallow", "depth_Å": 0.89, "eV_against_the_top_on_the_structures_mesh": -0.47}, "inner": {"is": "shallow", "depth_Å": 1.59, "eV_against_the_top_on_the_structures_mesh": -0.38}}}, "from the shallow state to the deep state": {"route": "PET-MAD's route has 2 saddles, of which DFT tried the highest 2. DFT tried the tops of 2 routes.", "inward": {"barrier_eV": {"rev-vdW-DF2": 1.5, "RPBE": 1.1, "BEEF-vdW": 1.21, "r²SCAN+rVV10": 1.47, "range": "0.40 eV, 30% of their mean size"}, "rev-vdW-DF2_zero_point_change_to_the_top_eV": -0.02, "rev-vdW-DF2_prefactor_at_300_°C_per_s": "7.4e+12", "log10_rate_constant_per_s": {"rev-vdW-DF2": [-2.9, -0.1, 1.8], "RPBE": [1.3, 3.3, 4.8], "BEEF-vdW": [0.1, 2.4, 3.9], "r²SCAN+rVV10": [-2.6, 0.1, 2.0], "range": [4.2, 3.4, 3.0]}}, "outward": {"barrier_eV": {"rev-vdW-DF2": 0.94, "RPBE": 0.79, "BEEF-vdW": 0.86, "r²SCAN+rVV10": 0.96, "range": "0.17 eV, 19% of their mean size"}, "rev-vdW-DF2_zero_point_change_to_the_top_eV": -0.03, "rev-vdW-DF2_prefactor_at_300_°C_per_s": "8.8e+12", "log10_rate_constant_per_s": {"rev-vdW-DF2": [3.2, 4.9, 6.1], "RPBE": [4.9, 6.3, 7.3], "BEEF-vdW": [4.1, 5.7, 6.8], "r²SCAN+rVV10": [3.1, 4.8, 6.1], "range": [1.8, 1.5, 1.2]}}, "top_in_rev-vdW-DF2": {"depth_Å": 2.15, "height_over_the_clean_face's_outermost_atoms_Å": -2.24, "nearest_neighbours_Å": {"Rh": [1.82, 1.85, 1.86]}, "nearest_other_guest_Å": 3.71, "bader_charge_e": -0.73, "largest_move_of_a_film_atom_Å": 1.01, "strain_energy_of_the_film_without_its_guests_on_the_structures_mesh_eV": 5.4, "wavenumbers_cm-1": "659 724", "it_and_its_neighbours_Å": "N 0.00 0.00 -2.24; Rh -1.42 1.13 -2.41; Rh 1.78 0.53 -2.22; Rh -0.21 -1.85 -2.20; N -0.82 -1.10 1.21; N -2.70 -3.00 1.08; N 1.09 1.21 1.09; N -3.84 0.86 0.29; N -1.63 3.65 0.29; N 3.18 -2.75 0.04"}, "minima_on_its_two_sides_in_rev-vdW-DF2": {"outer": {"is": "shallow", "depth_Å": 1.59, "eV_against_the_top_on_the_structures_mesh": -0.92}, "inner": {"is": "deep", "depth_Å": 2.8, "eV_against_the_top_on_the_structures_mesh": -0.94}}}}, "doubts": ["Some of these results are doubtful; see the notes after them."], "notes_on_the_results": {"doubts": ["The state on the face isn't the lowest that was found. A structure with two guests bonded lies 1.62 eV lower, in rev-vdW-DF2 on the structures' mesh, and such structures weren't sought for themselves.", "The shallow state has a whole plane of the film shifted sideways by 0.4 Å, so its energy may depend on the slab's size.", "The deep state isn't the lowest that was found. A structure with a further guest on another site lies 0.10 eV lower, in rev-vdW-DF2 on the structures' mesh, and such structures weren't sought for themselves.", "The top before the shallow state has a whole plane of the film shifted sideways by 0.4 Å, so its energy may depend on the slab's size.", "The top before the deep state has a whole plane of the film shifted sideways by 0.3 Å, so its energy may depend on the slab's size."]}, "run_times": ["rev-vdW-DF2 single points on a crystal at several volumes in VASP (1 atoms): 361 s on 16 vCPUs (AMD EPYC).", "RPBE single points on a crystal at several volumes in VASP (1 atoms): 28 s on 16 vCPUs (Intel Xeon).", "BEEF-vdW single points on a crystal at several volumes in VASP (1 atoms): 242 s on 16 vCPUs (Intel Xeon).", "r²SCAN+rVV10 single points on a crystal at several volumes in VASP (1 atoms): 82 s on 16 vCPUs (AMD EPYC).", "a search with the learned potential PET-MAD, 11 runs (56 to 63 atoms): 17 to 6,068 s each on 16 vCPUs (AMD EPYC, Intel Xeon).", "rev-vdW-DF2 relaxation of a slab in VASP, with the learned potential PET-MAD choosing the steps, 24 runs (56 to 63 atoms): 803 to 4,784 s each on 16 vCPUs (AMD EPYC, Intel Xeon).", "rev-vdW-DF2 single point on a slab in VASP, with Bader's charges by critic2, 10 runs (56 to 63 atoms): 820 to 1,950 s each on 16 vCPUs (AMD EPYC, Intel Xeon).", "RPBE, BEEF-vdW and r²SCAN+rVV10 single points on a slab in VASP, 6 runs (56 to 63 atoms): 3,254 to 7,773 s each on 16 vCPUs (AMD EPYC, Intel Xeon).", "rev-vdW-DF2 test for spin in VASP (56 atoms): 4,342 s on 16 vCPUs (AMD EPYC).", "rev-vdW-DF2 test for spin, force constants of a guest, and single point without it in VASP, 6 runs (63 atoms): 4,602 to 8,714 s each on 16 vCPUs (AMD EPYC, Intel Xeon).", "rev-vdW-DF2 search for a saddle in VASP, with the learned potential PET-MAD choosing the steps, 14 runs (63 atoms): 2,777 to 9,178 s each on 16 vCPUs (AMD EPYC, Intel Xeon).", "rev-vdW-DF2 relaxations from a saddle's two sides in VASP, with the learned potential PET-MAD choosing the steps, 3 runs (63 atoms): 6,016 to 11,821 s each on 16 vCPUs (AMD EPYC).", "rev-vdW-DF2 relaxation of a molecule, and its single points in four functionals, in VASP, 2 runs (2 to 4 atoms): 132 to 197 s each on 16 vCPUs (AMD EPYC, Intel Xeon)."]}